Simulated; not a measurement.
{"formula": "K4PuF10", "space_group": "I4/m", "property": "magnetic ground state among collinear orders", "method": {"name": "r²SCAN", "program": "dft", "known_error": "On compounds of Ce, Yb and the actinides in our tests, it told rightly whether a magnet has a net moment or is an antiferromagnet in 29 of 41, and gave moments to 30 of 43 that have no magnetic order."}, "notes": ["The moments are spins alone, and a site's is that within a sphere whose radius is about 0.4 of its atom's shortest bond.", "A label such as F1 counts that element's sites, in the structure's order.", "The values with spin–orbit coupling rest on a further run, with no atom moved and the spins started along c. All the others leave it out. A small change in an actinide's spin doesn't show that the coupling matters little.", "A partly filled 5f shell has several states in r²SCAN, and a calculation can end in one that is up to 0.1 eV per atom above the lowest, with another gap and another ranking of the magnetic orders.", "The moments on plutonium are the spins alone, without the orbital moment, which opposes the spin and is usually as large or larger. The real moments on plutonium, and their order, may be quite different, or they may vanish.", "r²SCAN can give a metal moments that are too large, or that the real one lacks, and can choose the wrong order."], "caution": "Some of these results are doubtful; see the notes after them.", "values": {"magnetic_order": "ferrimagnetic", "kind_of_order_is_decided_in_this_method": true, "net_moment_μB_per_formula_unit": 0.71, "magnetisation_T": 0.032, "site_moments_μB": {"Pu": [2.55, -2.55], "F1": 0.36}, "spin_polarisation_at_fermi_level_percent": -18, "with_spin_orbit": {"sizes_of_spin_moments_μB": {"Pu": 2.39, "F": {"from": 0.01, "to": 0.36}}, "net_spin_moment_μB_per_formula_unit": 0.7}, "without_it_on_the_same_k_points": {"sizes_of_spin_moments_μB": {"Pu": 2.56, "F": {"from": 0.02, "to": 0.37}}, "net_spin_moment_μB_per_formula_unit": 0.72}, "list_of_orders": [{"order": "the ground state's order (spins opposed in all of the Pu–Pu pairs at 5.72 Å and half at 7.33 Å)", "energy_meV_per_magnetic_atom": -8.3}, {"order": "parallel spins", "energy_meV_per_magnetic_atom": 0}, {"order": "spins opposed in none of the Pu–Pu pairs at 5.72 Å and half at 7.33 Å", "energy_meV_per_magnetic_atom": 208}, {"order": "spins opposed in none of the Pu–Pu pairs at 5.72 Å and all at 7.33 Å", "energy_meV_per_magnetic_atom": 214}]}, "structure": {"cell": {"a": 9.539, "c": 5.717}, "sites": [["K", "8h", 0.2025, 0.3939, 0], ["Pu", "2a", 0, 0, 0], ["F", "4d", 0, 0.5, 0.25], ["F", "16i", 0.0832, 0.1658, 0.217]], "relaxed_in": "r²SCAN", "starting_structure": "a calculated one from the Alexandria database"}, "ground_state": {"method": "r²SCAN", "program": "dft", "energy_above_hull_meV_per_atom": 36}, "notes_on_the_results": {"notes": ["By their coarse meshes of k-points, the list's energies can be several meV off.", "The polarisation is averaged over about 0.1 eV, and is negative since it favours the minority spin.", "Spins are opposed in all of the Pu–Pu pairs at 5.72 Å and in half at 7.33 Å.", "This is the lowest state found from seven collinear starts. The list's distances and energies, per Pu, are from rougher runs with fewer k-points, on the structure relaxed from parallel spins. With the full k-points, and relaxed only where that promised a gain, this state lies 9.4 meV per Pu below parallel spins. Relaxing this order promised next to no gain, so its structure is the one to which the parallel start relaxed. The list leaves out the state without moments, which lies at +2306.", "The ground state's Fermi level lies about 0.4 eV below a gap of about 1.0 eV, with 2 holes between them for every 30 atoms. It isn't a half-metal: the majority spin has a gap of 1.47 eV, but the bands that touch have opposite spins. r²SCAN puts the filled 5f levels of plutonium too high and the empty ones too low, which can close a gap, and then makes its magnetic order and spin polarisation unreliable. Such salts are usually insulators, so the real crystal may well have a gap."]}}